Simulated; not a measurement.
{"formula": "Na14Mg2Te9", "space_group": "P-3", "property": "point defect", "of": {"defect": "interstitial Na"}, "method": {"name": "HSE06 supercell at one k-point, with the atoms held where r²SCAN+rVV10 left them after a search in PBEsol, and corrected for its size", "program": "VASP 6.6.1, with our DFT code for the band gap and the permittivities, and pydefect 0.10.1 for the correction"}, "notes": ["Charges from +1 to −1 were calculated, in a supercell of 75 atoms whose images lie 15.1 Å apart. There, at one mean-value k-point, away from Γ, VASP relaxed six defect structures with PBEsol, and then, with r²SCAN+rVV10, the best at each charge that the defect held. A relaxation stops, often at its first step in the second functional, once it is predicted to gain under 4 meV more in the first or 8 meV in the second, and that gain is counted. One that runs out of steps may have up to 50 meV left. The size correction (after Kumagai and Oba) uses a static permittivity of 6.5 to 6.7 by axis.", "Only its likeliest places were calculated, so a lower one may have been missed. Only the nearest neighbours are listed, so longer bonds may be left out.", "The remaining notes are on the crystal's structure and ground state.", "The gap in r²SCAN+rVV10 is typically 20 to 30% too narrow, by our tests.", "With spin–orbit coupling a gap in r²SCAN+rVV10 is usually too narrow, so it needn't be nearer the real one than the gap without."], "caution": "Some of these results are doubtful; see the notes after them.", "values": {"host_band_gap_eV": 3.03, "stable_charges": [1, 0], "transition_levels": [{"charges": "+1/0", "above_valence_band_eV": 2.95, "below_conduction_band_eV": 0.08, "kind": "shallow donor"}]}, "structure": {"cell": {"a": 8.786, "c": 12.303}, "sites": [["Na", "2c", 0, 0, 0.251], ["Na", "6g", 0.0241, 0.3498, 0.0891], ["Na", "6g", 0.0538, 0.682, 0.4078], ["Mg", "2d", "1/3", "2/3", 0.7422], ["Te", "1a", 0, 0, 0], ["Te", "2d", "1/3", "2/3", 0.9715], ["Te", "6g", 0.0465, 0.6938, 0.6629]], "relaxed_in": "r²SCAN+rVV10", "starting_structure": "a calculated one from the Alexandria database"}, "ground_state": {"method": "r²SCAN+rVV10", "program": "our DFT code", "energy_above_hull_meV_per_atom": 7, "magnetic_order": "none"}, "notes_on_the_results": {"notes": ["VASP then ran HSE06 on two of the defect's structures and on the perfect cell, with the atoms held. Those are the states that were stable in r²SCAN or might become so, and the hybrid hasn't tested any other charge. The valence-band top is the perfect cell's highest level, moved by r²SCAN's step from its k-point to the true top, and the gap of 3.0 eV is HSE06's by our DFT code. These values leave out spin–orbit coupling, which narrows the ground state's gap by 0.23 eV.", "As the Fermi level rises through the gap, the defect's charge goes from +1 to 0. (+1/0) is shallow: no deeper state of its electron was found, and a hydrogen-like model with a calculated band mass of 0.25 free-electron masses binds it by roughly 0.077 eV. No negative state was found to be stable in the gap.", "Counting from the valence-band top, the study from r²SCAN+rVV10's energies, in the same gap, has (+1/0) shallow, about 0.077 eV from the conduction-band bottom by a hydrogen-like model.", "At a charge of +1, it has 4 Te at 3.16 to 3.25 Å and 6 Na at 3.53 Å.", "In HSE06 some of the charge is in a band at a charge of 0, so that state is left out.", "These further numbers aren't settled. A state at a charge of 0 isn't counted, since some of the charge is in a band. If it is counted, then by HSE06's own states, at +1 and 0, (+1/0) lies 0.14 eV inside the conduction band. The energy of so spread an electron depends on the cell. At its one k-point, the perfect crystal's lowest empty level lies 0.49 eV above the conduction-band bottom, and the electron gains up to 0.05 eV by exchange with itself.", "A shallow level's depth isn't the hybrid's own, since the model takes its mass and permittivity from the study in r²SCAN. HSE06 often makes so wide a gap too narrow, by a few tenths of an eV or, in the widest, by over 2 eV, so levels may lie further from one edge or both than is given, and one just inside the true gap may be missed.", "The remaining notes are on the crystal's structure and ground state.", "The ground state's band edges weren't searched for again with spin–orbit coupling, so its gap with that may be too wide."], "on_the_method": {"known_error": "This sort of defect wasn't checked systematically, but donors' levels deeper than 0.1 eV were 0.3 eV from measured ones on average, and anion vacancies' 0.5 eV."}}, "run_times": {"this_property": ["Our DFT code, r²SCAN single point (25 atoms, 18 k-points): 22 s on 4 vCPUs (Intel Xeon).", "Our DFT code, r²SCAN single point (25 atoms, 48 k-points): 14 s on 16 vCPUs (Intel Xeon).", "Our DFT code, r²SCAN single point with band energies, 3 runs (25 atoms): from 15 s (24 k-points, bands at 4 k-points) to 28 s (18 k-points, bands at 37 k-points) on 16 vCPUs (Intel Xeon), summing to 67 s.", "Our DFT code, HSE06 single point with band energies (25 atoms, 18 k-points, bands at 2 k-points): 3.5 min on 32 vCPUs (Intel Xeon).", "Our DFT code, r²SCAN DFPT Γ-point phonons, permittivity and Born charges with their ground state (25 atoms, 18 k-points, further k-points of its own for the field's response): 3.1 min on 16 vCPUs (Intel Xeon).", "pydefect, finite-size charge corrections, 7 runs: 2 to 3 s each on 4 vCPUs, summing to 18 s.", "Its runs, timed or not, include those on the perfect crystal, and the semilocal search for the defect's structures."]}}